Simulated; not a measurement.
{"formula": "NaV2O5", "space_group": "Pmmn", "property": "an insulator's onset of absorption, refractive index and limiting solar efficiency", "method": {"name": "an absorption spectrum, starting from the crystal as relaxed in r²SCAN+U (U = 1 eV on V)", "program": "dft", "settings": {"gap": "own", "wavelength": 589, "thickness": 500}, "run_in": "r²SCAN+U", "by_quantity": ["optical gap: r²SCAN+U with independent particles and r²SCAN+U's gap, where absorption reaches 1 per μm", "birefringence: r²SCAN+U with independent particles and r²SCAN+U's gap, at long wavelengths; in size", "electronic permittivity: r²SCAN+U with independent particles and r²SCAN+U's gap; a mean over directions", "refractive index: r²SCAN+U with independent particles and r²SCAN+U's gap, at long wavelengths; a mean over directions"], "in_general": "Direct transitions are summed as independent particles, usually on r²SCAN's bands, and all are moved by one shift, to the chosen method's least direct gap. Excitons, local fields, phonons and spin–orbit coupling are left out. Abbe numbers are typically a quarter too high, and absorption near the edge is often only half the measured. The DFT code gives the shifted dielectric function and the gap's transitions, from few k-points, since it interpolates by k·p theory. Our own scripts work out the absorption, indices, Kane energy and a film's limiting efficiency under NREL's ASTM G173 spectrum."}, "notes": ["In a magnet one shift for all transitions is crude, and those within an ion's own shell, which colour many such crystals, are missing."], "caution": "Some of these results are doubtful; see the notes after them.", "values": {"photon_energy_at_which_absorption_reaches_1_per_μm_in_eV": 0.92, "height_of_the_onset_of_absorption_above_the_band_gap_in_eV": 0.01, "Kane_energy_of_the_transition_across_the_least_direct_gap_in_eV": null, "spread_of_the_onset_of_absorption_between_polarisations_in_eV": null, "absorption_coefficient_at_589_nm_in_per_μm": 2.82, "limiting_solar_efficiency_of_a_film_500_nm_thick_in_%": 18.8, "refractive_index_at_589_nm": 1.97, "refractive_index_at_589_nm_if_that_lies_below_the_direct_gap": null, "long-wave_refractive_index_by_independent_particles": 2.74, "electronic_permittivity_by_independent_particles": 7.53, "birefringence_at_589_nm": 0.82, "birefringence_at_589_nm_if_that_lies_below_the_direct_gap": null, "long-wave_birefringence_by_independent_particles": 1.437, "Abbe_number": null}, "structure": {"origin_choice": 2, "cell": {"a": 3.592, "b": 11.261, "c": 4.811}, "sites": [["Na", "2a", 0.25, 0.25, 0.1385], ["V", "4e", 0.25, 0.5988, 0.3914], ["O", "2b", 0.25, 0.75, 0.519], ["O", "4e", 0.25, 0.0722, 0.4864], ["O", "4e", 0.25, 0.6161, 0.0593]], "relaxed_in": "r²SCAN+U (U = 1 eV on V)", "starting_structure": "a measured one from the Crystallography Open Database"}, "notes_on_the_results": {"notes": ["Optical spectrum by independent particles, in the DFT code with r²SCAN+U, without excitons, local fields, phonons or spin–orbit coupling. The least direct gap is the same as in r²SCAN+U, 0.92 eV. That is also its band gap, to within 0.02 eV.", "The transition across r²SCAN+U's least direct gap is weak: its Kane energy 2|p|²/m is 0.22 eV, as a mean over polarisations (0.00 along a, 0.65 along b and 0.00 along c). No transition at that point up to 3.0 eV higher has a mean Kane energy of 1 eV. But absorption is strong just above that gap, from transitions at other k-points, so this one doesn't describe the edge, which is given no Kane energy.", "Averaged over polarisations, absorption reaches 1 per μm (10⁴ cm⁻¹) at 0.92 eV, which is 0.01 eV above the band gap of 0.91 eV, and 10 per μm at 0.94 eV. At 589 nm (2.10 eV) it is 2.8 per μm.", "Some polarisation reaches 1 per μm at 0.92 eV, and at 2.31 eV all of them do, a spread of 1.39 eV. By axis, it is first reached at 1.89 eV along a, 0.92 eV along b and 2.18 eV along c. In between, the strongest absorption falls back to 0.00 per μm, at 1.77 eV.", "Up to 8 eV, the mean ε₂ has peaks of 16 at 1.1 eV, 1.2 at 2.0 eV, 0.71 at 2.7 eV and 0.82 at 3.4 eV.", "With the ions held, the mean permittivity is 7.53 in the static limit, for a long-wave index of 2.74 and a birefringence of 1.437. At 589 nm the mean refractive index is 1.97 (1.90 along a, 1.58 along b and 2.38 along c), with a birefringence of 0.820. That photon's energy lies above the direct gap, so the index there is the real part of a complex one, and can change fast with the wavelength. The mean index doesn't rise from 656 nm to 486, where it is 2.20 and 2.16, so it has no Abbe number.", "Sunlight (AM1.5G) offers 52.1 mA/cm² above the band gap of 0.91 eV, of which a film 500 nm thick on a mirror, with no reflection at its front, absorbs 33.4. With only the radiative loss of a perfect absorber with that gap, the film's efficiency would be 18.8%.", "The order of its spins splits polarisations that the printed crystal makes alike, so its spread of the onsets doesn't count as a result."]}, "run_times": {"this_calculation": ["r²SCAN+U single point with independent-particle optics, 2 runs (32 atoms, 108 k-points, spin-polarised): 96 s (1 k-point for the optics, 80 empty bands) and 44 min (128 empty bands) on 16 vCPUs (Intel Xeon)."]}}